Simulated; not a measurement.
{"formula": "LaF3", "space_group": "P6_3/mmc", "property": "surface energy and band edges", "of": {"face": "(0 0 0 1)", "termination": "F, with LaF at 1.25 Å beneath it as cut"}, "method": {"name": "r²SCAN on a slab, with HSE06 for the band edges that are marked so", "program": "dft", "known_error": "In our tests on ten faces, ionisation energies were on average 0.4 eV off in HSE06 and 0.8 in r²SCAN, and up to 1.1 and 1.7 too low (MgO), and seven faces' affinities 0.3 and 0.4 eV off on average, and up to 0.9 and 1.2; the surface energy is untested."}, "notes": ["The band edges are the crystal's own, and leave out the face's states in the gap.", "The cut breaks 13.4 La–F (2.42 Å) bonds per nm², for the two new faces together.", "The slab is bare and stoichiometric. A learned potential (PET-OMat) chose its cut and starting positions, from which r²SCAN relaxed it, with its middle held. A reconstruction may have been missed.", "The remaining notes are on the crystal's structure and ground state.", "A real form can lie above another if it is made at high pressure or temperature. DFT can also misrank two forms, as r²SCAN puts rutile above anatase, and hcp Co above bcc.", "The gap of a halide in r²SCAN is typically 25 to 35% too narrow, by our tests."], "caution": "Some of these results are doubtful; see the notes after them.", "structure": {"cell": {"a": 4.159, "c": 7.341}, "sites": [["La", "2c", "1/3", "2/3", 0.25], ["F", "2b", 0, 0, 0.25], ["F", "4f", "1/3", "2/3", 0.58]], "relaxed_in": "r²SCAN", "starting_structure": "a calculated one from the Materials Project", "slab": {"atoms": 48, "thickness_A": 22.0, "surface_cell": {"a": 4.16, "b": 7.2, "gamma": 90.0}}}, "values": {"surface_energy_J_per_m2": 0.62, "ionisation_energy_eV": 8.9, "electron_affinity_eV": 2.14, "ionisation_energy_hse06_eV": 9.91, "electron_affinity_hse06_eV": 0.45, "gap_at_face_eV": 6.6, "empty_surface_states_below_conduction_bottom_eV": 0.16, "tensile_surface_stress_averaged_over_directions_N_per_m": 1.9, "outer_atoms_move_out_from_slab_middle_A": {"F": {"least": -0.12, "greatest": 0.01}}}, "measured": ["Measured on LaF3 (P-3c1): ionisation energy 11.7 eV (film, ultraviolet photoemission threshold)."], "ground_state": {"method": "r²SCAN", "program": "dft", "energy_above_hull_meV_per_atom": 19, "magnetic_order": "none"}, "notes_on_the_results": {"notes": ["Relaxing doubles the face's cell.", "The gap is wider than any in our tests, so the band edges may be off by more than in those.", "The remaining notes are on the crystal's structure and ground state.", "The crystal lies 19 meV per atom above another structure of this formula, a measured one (COD 9017319) in space group P-3c1."]}, "run_times": {"this_property": ["The learned potential PET-OMat, first guess at the structure, which DFT may not use (8 atoms): 10 s on 4 vCPUs (AMD EPYC).", "The learned potential PET-OMat, screening and relaxations of candidate slabs, 3 runs (at most 128 atoms): from 74 s (1 face) to 6.9 min (13 faces) on 16 vCPUs, summing to 9.8 min.", "r²SCAN relaxation in a fixed cell, 6 runs (cell with vacuum): from 12 s (24 atoms, 12 k-points, 5 steps) to 39 s (48 atoms, 12 k-points, 7 steps) on 16 vCPUs (AMD EPYC), summing to 2.3 min.", "r²SCAN single point, 3 runs (15 k-points, cell with vacuum): from 11 s to 20 s (both of those: 48 atoms) on 16 vCPUs (AMD EPYC), summing to 48 s.", "r²SCAN single point, 9 runs: from 6 s (8 atoms, 105 k-points) to 28 s (32 atoms, 15 k-points, cell with vacuum) on 4 vCPUs (AMD EPYC), summing to 2.2 min.", "r²SCAN single point with band energies, 3 runs (15 k-points, cell with vacuum): from 20 s (40 atoms, bands at 26 k-points) to 54 s (48 atoms, bands at 35 k-points) on 16 vCPUs (AMD EPYC), summing to 1.9 min.", "r²SCAN single point with band energies (8 atoms, 75 k-points, bands at 1 k-point): 5 s on 4 vCPUs (AMD EPYC).", "HSE06 single point with band energies (8 atoms, 75 k-points, bands at 1 k-point): 8 s on 16 vCPUs (AMD EPYC).", "HSE06 single point, 3 runs (cell with vacuum): from 18 s (24 atoms, 6 k-points) to 36 s (32 atoms, 9 k-points) on 16 vCPUs (AMD EPYC), summing to 86 s.", "Together these used 4.6 vCPU-hours.", "These runs were for 3 cuts of its faces together."]}}